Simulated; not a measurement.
{"formula": "PtGa3", "space_group": "Cmcm", "property": "plasma frequency and Fermi velocity", "method": {"name": "r²SCAN", "program": "The DFT code and BoltzTraP2 26.3.1", "known_error": "In our tests on 28 metals, its plasma frequencies missed the measured ones by 13% in the median and were mostly too high, most of all in the magnets Fe and FeSn, at 1.7 and 2.6 times the measured."}, "notes": ["BoltzTraP2 interpolated the bands from 276 irreducible k-points. The sums over the Fermi surface are at 300 K, without spin–orbit coupling. The plasma frequency is Drude's, unscreened. All electrons are taken to have one mean free path λ, which isn't calculated. Correlations that make electrons heavier are left out."], "values": {"plasma_frequency_eV": 5.36, "rms_fermi_velocity_1e5_m_per_s": 8.72, "resistivity_times_mean_free_path_1e-16_ohm_m2": 15.4, "lowest_plasma_frequency_eV": 4.68, "highest_plasma_frequency_eV": 6.46, "resistivity_times_mean_free_path_along_best_axis_1e-16_ohm_m2": 11.0, "resistivity_times_mean_free_path_along_worst_axis_1e-16_ohm_m2": 19.4}, "structure": {"cell": {"a": 3.754, "b": 8.753, "c": 8.113}, "sites": [["Pt", "4c", 0, 0.2112, 0.25], ["Ga", "4c", 0, 0.9219, 0.25], ["Ga", "8f", 0, 0.3624, 0.5391]], "relaxed_in": "r²SCAN", "starting_structure": "a calculated one from the Alexandria database"}, "ground_state": {"method": "r²SCAN", "program": "dft", "energy_above_hull_meV_per_atom": 30, "magnetic_order": "none"}, "notes_on_the_results": {"notes": ["The plasma frequency is 6.46 eV along a, 4.74 along c and 4.68 along b, with a root mean square of 5.36. On their own k-mesh, these sums have 0.24 states per eV and atom at the Fermi level.", "The resistivity times λ is 11.0 × 10⁻¹⁶ Ω m² along a, 19.3 along c and 19.4 along b, with a harmonic mean of 15.4."]}, "run_times": {"this_property": ["r²SCAN single point with band energies (8 atoms, 384 k-points, bands at 118 k-points): 22 s on 4 vCPUs (AMD EPYC).", "r²SCAN single point with band energies, 2 runs (8 atoms, 384 k-points): 10 s (bands at 276 k-points) and 15 s (bands at 320 k-points) on 16 vCPUs (AMD EPYC).", "BoltzTraP2, band interpolation and Boltzmann transport, 2 runs (8 atoms, 4 bands): 10 s (118 irreducible k-points) and 10 s (276 irreducible k-points) on 4 vCPUs (AMD EPYC).", "Together these used 9.5 vCPU-minutes."]}}